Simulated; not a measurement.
{"formula": "Ce2AmBi3", "space_group": "P-3m1", "property": "optical response and colour of a metal", "method": {"name": "r²SCAN+rVV10", "program": "dft", "known_error": "In our tests on 21 metals, its reflectance near 633 nm missed the measured one by 4 percentage points in the median, but by 19 to 28 in copper, TiN and AuAl₂, and in an earlier test by 38 in VN."}, "notes": ["The spectrum is that of independent particles, without local fields or spin–orbit coupling. The free electrons' damping isn't calculated, but taken as 0.1 eV. The transitions between bands are smeared by 0.1 eV, and their lifetimes, which would smooth peaks and dips, are left out.", "A reflectance is a flat surface's at normal incidence, and the colour is that of its mirror reflection in daylight. They and ε are means over polarisations. The film is free-standing and has that mean ε, and the sunlight is AM1.5G. The sphere is far smaller than the wavelength, and a value for a range is a mean over photon energy. The dip is the lowest clear local minimum from 390 to 750 nm, and its place is only rough.", "The lowest plasmon is taken as the first energy at which ε₁ rises through zero with an ε₂ under 2, or under 5 if that zero is sharp. The strongest peak of energy loss can lie far higher. Over 8 eV ε₁ often grazes zero, so the plasmon can be many eV wide, and another zero could have counted. Its energy hasn't been tested against measurement.", "The remaining notes are on the crystal's structure and ground state.", "Nearly all the compounds of Am from which the hull is built are copies of like elements' compounds, so a missing competing phase is likelier than usual.", "r²SCAN leaves the 4f electron of trivalent Ce at the Fermi level, which can make an insulator a metal. A partly filled 4f shell has several states in r²SCAN, and a calculation can end in one that is up to 0.1 eV per atom above the lowest.", "A partly filled 5f shell has several states in r²SCAN, and a calculation can end in one that is up to 0.1 eV per atom above the lowest, with another gap and another ranking of the magnetic orders. In our tests, r²SCAN's volumes for metals with moments on americium ran from 4 to 15% too large. In our tests against measurement, r²SCAN bound trivalent americium too weakly, by about 0.8 eV for each Am atom, and tetravalent by 0.4. So it can make americium divalent where it really isn't.", "The ground state's moments on americium are the spins alone, without the orbital moments that spin–orbit coupling brings. In trivalent americium, the usual kind, the orbital moment cancels the spin, so americium may really have no moment.", "DFT can miss strong correlation in the 5f bands of americium, so the real states at the Fermi level may be quite different.", "r²SCAN+rVV10 can give a metal moments that are too large, or that the real one lacks, and can choose the wrong order."], "caution": "The crystal's structure or ground state is in some doubt; see the notes after the results.", "values": {"unscreened_plasma_energy_of_free_electrons_eV": 1.72, "least_unscreened_plasma_energy_over_polarisations_eV": 1.32, "polarisation_of_plasmon_and_onset": "across c", "lowest_plasmon_eV": 9.98, "interband_onset_eV": null, "reflectance_percent": {"450 nm": 35, "550 nm": 38, "633 nm": 38, "650 nm": 38}, "permittivity_at_633_nm": {"ε1": 8.4, "ε2": 11}, "dip_in_reflectance": {"wavelength_nm": 460, "reflectance_percent": 35}, "interband_ε2": {"0.5 eV": 12, "0.75 eV": 11, "1 eV": 17, "1.25 eV": 13, "1.5 eV": 11, "2 eV": 11, "3 eV": 11, "5 eV": 10}, "colour_CIELAB": {"L*": 68, "a*": 0, "b*": 3, "C*": 3}, "sunlight_absorbed_by_an_opaque_piece_percent": 61, "daylight_through_a_10_nm_film_percent": 37, "width_of_hyperbolic_range_eV": 0.0, "absorption_of_a_small_sphere_in_water_um2_per_um3": {"400 to 700 nm": 13, "700 to 1350 nm": 6.2}, "mean_interband_ε2_from_800_to_2500_nm": 13}, "structure": {"cell": {"a": 4.606, "c": 11.307}, "sites": [["Ce", "2d", "1/3", "2/3", 0.3314], ["Am", "1a", 0, 0, 0], ["Bi", "1b", 0, 0, 0.5], ["Bi", "2d", "1/3", "2/3", 0.8348]], "relaxed_in": "r²SCAN+rVV10", "starting_structure": "a guess, made by putting other elements into another crystal's structure, with its cell estimated from like compounds, by learned potentials and a fit to DFT's volumes"}, "ground_state": {"method": "r²SCAN+rVV10", "program": "dft", "energy_above_hull_meV_per_atom": 33, "magnetic_order": "ferromagnetic", "kind_of_order_is_decided_in_this_method": false}, "notes_on_the_results": {"notes": ["The free electrons' plasma energy is 1.72 eV (1.9 across c and 1.3 along c). The plasmon is given for light polarised across c, where the crystal conducts best. That polarisation's ε₁ first rises through zero at 0.56 eV, but with an ε₂ of 12 that is too damped to count as a plasmon. The lowest zero that is sharp, or has little loss, is the plasmon at 9.98 eV.", "Up to 8 eV, the mean ε₂ of the transitions between bands has local peaks of 21 at 0.9 eV and 6.6 at 6.6 eV. For light polarised across c, the ε₂ of the transitions between bands is already over 1 at 0.3 eV, the lowest energy that is looked at, so no onset is given. A clear window, in which it stays under 1 just above the plasmon, is looked for only where the plasmon lies under 5 eV.", "At 633 nm, depending on the polarisation, it reflects 39% across c and 36% along c, a contrast of 3 points.", "The absorption of a small sphere of it in water has no strong, clear peak between 0.5 and 5 eV, but rises to 49 μm² per μm³ by 5 eV. The sphere's plasmon needs ε₁ near −3.5 and a small ε₂.", "From 4.63 eV to 5.03 eV, ε₁ is negative for one polarisation and positive for another, and that is the widest of several such stretches. But to count as hyperbolic it has to be larger in size than ε₂ in both, and no such range is 0.05 eV wide. Within that stretch it comes nearest at 4.70 eV, where ε is 0.56 + 10i across c and −0.63 + 12i along c.", "These are the figures of the magnetic order that is given, and can change much with that order. The plasma energy and colour can be far off if the moments are false. Correlation, which makes the electrons of a narrow f band heavier, is left out, so the real plasma energies are probably lower. r²SCAN+rVV10 misplaces the f levels of Ce and Am, so the transitions from or to them are unreliable.", "The remaining notes are on the crystal's structure and ground state.", "The magnetic order is undecided, since the lowest states are too close to rank with confidence."]}, "run_times": {"this_property": ["r²SCAN+rVV10 single point with independent-particle optics (6 atoms, 576 k-points, 92 empty bands, k·p interpolation between the k-points, spin-polarised): 17 min on 16 vCPUs (Intel Xeon)."]}}